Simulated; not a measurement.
{"formula": "AuNbF10", "space_group": "P-1", "property": "relaxed structure and formation energy", "method": {"name": "r²SCAN+rVV10", "program": "our DFT code", "known_error": "On crystals of molecules or chains in our tests, it missed measured formation enthalpies by 0.07 eV per atom and volumes by 3% on average; but in 131 F-rich crystals, r²SCAN+rVV10, mostly without a U, made every volume smaller than the measured one, by 6% on average. Its competing phases and elements may have used any of our builds. Put on one zero, their energies agreed within 0.13 meV per atom in nine of ten, but about one magnetic run in fifty ended in another state."}, "notes": ["The values with spin–orbit coupling rest on a further run, with no atom moved. All the others leave it out. In our tests on six compounds, our DFT code and VASP differed by 0.01 eV per atom on average in the coupling's effect on the formation energy.", "The hull is built from a list of measured and predicted phases of these elements, in the same method. Most of those were relaxed by a learned potential and then loosely by DFT, which in a few left the potential's cell as it was.", "In our tests the cohesive energies of 22 transition metals missed by 0.4 eV per atom on average, and a compound carries its elements' errors in proportion.", "A label such as F1 counts that element's sites, in the structure's order.", "The formation energy is relative to fcc Au, bcc Nb and F₂ molecules.", "Our list of phases has no other structure of this formula, so none was compared.", "In our tests on compounds of Rh, Ir, Pd, Pt or Au with oxygen or a halogen, the gap in r²SCAN+rVV10 was typically 30 to 50% narrower than HSE06's, which may itself be too wide."], "structure": {"cell": {"a": 5.687, "b": 6.938, "c": 9.418, "alpha": 85.34, "beta": 71.9, "gamma": 77.2}, "sites": [["Au", "2i", 0.0396, 0.2302, 0.3012], ["Nb", "2i", 0.3243, 0.1416, 0.7724], ["F", "2i", -0.0035, 0.2581, 0.859], ["F", "2i", 0.0906, 0.6858, 0.4976], ["F", "2i", 0.1696, 0.136, 0.1007], ["F", "2i", 0.1755, 0.9662, 0.6502], ["F", "2i", 0.218, 0.5814, 0.7481], ["F", "2i", 0.2504, 0.4133, 0.2585], ["F", "2i", 0.3007, 0.0291, 0.3534], ["F", "2i", 0.343, 0.9037, 0.8737], ["F", "2i", 0.3901, 0.2429, 0.5808], ["F", "2i", 0.5001, 0.7285, 0.1502]], "relaxed_in": "r²SCAN+rVV10", "before_relaxation": {"source": "a guess, made by putting other elements into another crystal's structure, and relaxing or resizing it with learned potentials", "space_group": "P-1", "cell": {"a": 5.712, "b": 7.373, "c": 9.639, "alpha": 88.73, "beta": 74.86, "gamma": 80.18}, "sites": [["Au", "2i", 0.041, 0.2317, 0.3035], ["Nb", "2i", 0.343, 0.1244, 0.772], ["F", "2i", 0.0252, 0.2341, 0.8405], ["F", "2i", 0.0507, 0.7032, 0.4973], ["F", "2i", 0.1309, 0.1534, 0.1054], ["F", "2i", 0.1935, 0.9421, 0.653], ["F", "2i", 0.2058, 0.5808, 0.728], ["F", "2i", 0.2691, 0.3937, 0.265], ["F", "2i", 0.2892, 0.0305, 0.3394], ["F", "2i", 0.3619, 0.9137, 0.8768], ["F", "2i", 0.4133, 0.209, 0.5874], ["F", "2i", 0.4988, 0.7328, 0.1462]]}}, "values": {"formation_energy_eV_per_atom": -2.167, "energy_above_hull_meV_per_atom": 0, "cohesive_energy_eV_per_atom": 3.79, "band_gap_eV": 2.31, "gap_is_direct": false, "least_direct_gap_eV": 2.33, "density_g_per_cm3": 4.63, "volume_Å3_per_atom": 14.35, "magnetic_order": "none", "formation_energy_with_spin_orbit_eV_per_atom": -2.189, "band_gap_with_spin_orbit_eV": 2.29, "least_direct_gap_with_spin_orbit_eV": 2.3, "dimensions_of_bonding": 1, "is_polar": false, "nearest_neighbours_Å": {"Nb–F": 1.81, "Au–F": 1.87}, "neighbours": {"Au": "6 F at 1.87 to 1.96 Å [AuF₆ octahedron]", "Nb": "6 F (4 at 1.81 to 1.84 and 2 at 2.19 to 2.21 Å) [NbF₆ octahedron, uneven bonds, angles 74 to 104°; 2 more F at 2.94 to 2.98 Å]", "F1, F8, F9 and F10": "1 Nb at 1.81 to 1.84 Å", "F2, F3, F5 and F6": "1 Au at 1.87 to 1.91 Å", "F4 and F7": "1 Au at 1.95 to 1.96 Å and 1 Nb at 2.19 to 2.21 Å (Au–F–Nb 135 to 137°)"}, "shortest_distances_of_other_pairs_Å": {"Au–Nb": 3.85}, "lowest_mixture_of_other_formulas": [{"formula": "AuF5", "space_group": "P2_1/c", "share_of_atoms": 0.5, "formation_energy_eV_per_atom": -0.967, "structure_is_by_analogy": true}, {"formula": "NbF5", "space_group": "C2/m", "share_of_atoms": 0.5, "formation_energy_eV_per_atom": -3.36, "structure_is_from": "the Materials Project"}], "energy_above_that_mixture_meV_per_atom": -3}, "notes_on_the_results": {"notes": ["DFT reaches this structure both by itself and after a learned potential has taken the relaxation's first steps. No distortion of lower symmetry was looked for, except any that an order of spins or orbitals brings, so the crystal may be unstable against one.", "Through its 6 F, Au shares corners with 2 Nb. Through its 6 F, Nb shares corners with 2 Au.", "The strongest bonds, judged by their lengths, form chains, and the shortest contact between those is F–F at 2.59 Å.", "The AuF₅ in the mixture lies 11 meV per atom below a measured form, which is in space group Pnma (COD 1510145).", "No moments survive from a start with parallel spins.", "The band gap is indirect, from the zone-boundary point k = (0, 0.5, 0) to the zone-boundary point k = (0.5, 0.5, 0.5). The least direct gap lies at the zone-boundary point k = (0.5, 0.5, 0.5). Here k is in the reciprocal axes of the conventional cell."]}, "run_times": {"relaxation_and_ground_state": ["The learned potential PET-MAD, first guess at the structure, which DFT may not use (24 atoms): 19 s on 4 vCPUs (Intel Xeon).", "Our DFT code, r²SCAN+rVV10 single point, 2 runs (24 atoms, spin-polarised): 12 s (32 k-points) and 16 s (30 k-points) on 16 vCPUs (AMD EPYC).", "Our DFT code, r²SCAN+rVV10 single point (24 atoms, 18 k-points): 14 s on 4 vCPUs (AMD EPYC).", "Our DFT code, r²SCAN+rVV10 relaxation, 4 runs (24 atoms): from 11 s (18 k-points, 5 steps) to 24 s (140 k-points, 2 steps) on 16 vCPUs (AMD EPYC), summing to 71 s.", "Our DFT code, r²SCAN+rVV10 single point with band energies, 2 runs (24 atoms, 32 k-points): 13 s (bands at 54 k-points) and 27 s (bands at 132 k-points) on 16 vCPUs (AMD EPYC).", "Our DFT code, r²SCAN+rVV10+SOC single point with band energies (24 atoms, 18 k-points, bands at 13 k-points): 21 s on 16 vCPUs (AMD EPYC).", "Together these used 45 vCPU-minutes."]}}